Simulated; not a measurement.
{"formula": "Tl2MnGeCl6", "space_group": "R-3", "property": "magnetocrystalline anisotropy and orbital moments", "method": {"name": "r²SCAN with spin–orbit coupling, in the projected form, by second variation", "program": "dft", "known_error": "On insulators with first-row d³ or high-spin d⁵ ions in our tests, it missed the measured anisotropy by up to 0.35 meV per magnetic atom. On eight of those in the DFT code, second variation missed by up to 0.13 meV, which was half of that crystal's measured value, and gave the wrong sign for one with a tiny anisotropy. r²SCAN has no unique form for spins that can tilt. On 60 random magnets with small cells, in the DFT code but with older PAW data and coarser k-meshes, the spin–orbit part in its multicollinear form, which we trust less, differed from the projected form's by a median of 21%, and had the other sign for 6. In the projected form, second variation came within 10% of self-consistent runs for 56 of the 58 of those that had both."}, "notes": ["These values belong to the calculated collinear order, which may well not be the real one, and another order would have others.", "Spin–orbit coupling is added to the collinear state by second variation. In r²SCAN the spin moments within atomic spheres are Mn ±4.39 μB. This calculation leaves out the U, so its moments and gap differ from the ground state's. Without spin–orbit coupling, and on a rough k-mesh, the gap is about 2.8 eV.", "With so heavy an element, second variation can be a third off a self-consistent result.", "The anisotropy is for 0 K, and includes the dipolar energy. We haven't tested the orbital moments against measurements.", "The remaining notes are on the crystal's structure and ground state.", "In our tests on five chlorides and bromides, the gap in r²SCAN with a U was up to 1.5 eV too narrow.", "r²SCAN+U+rVV10 can choose the wrong magnetic order, or give one to a crystal that really has none."], "caution": "Some of these results are doubtful; see the notes after them.", "values": {"anisotropy_constant_MJ_per_m3": 0.0091, "anisotropy_energy_meV_per_magnetic_atom": 0.015, "easy_axis": "[1 0.04 0.01]", "hard_axis": "[0.49 1 −0.37]", "direction_is_clear_of_the_known_error": false, "orbital_moments_μB": {"spins along [1 0.04 0.01]": {"Mn": 0.005}, "spins along [0.45 1 0.36]": {"Mn": 0.005}}}, "structure": {"cell": {"a": 7.232, "c": 17.236}, "sites": [["Tl", "6c", 0, 0, 0.2486], ["Mn", "3a", 0, 0, 0], ["Ge", "3b", 0, 0, 0.5], ["Cl", "18f", 0.0092, 0.4477, 0.749]], "relaxed_in": "r²SCAN+U+rVV10 (U = 1.7 eV on Mn)", "starting_structure": "a calculated one from the Alexandria database"}, "ground_state": {"method": "r²SCAN+U+rVV10", "program": "dft", "energy_above_hull_meV_per_atom": 41, "magnetic_order": "antiferromagnetic"}, "notes_on_the_results": {"notes": ["In the calculated order, spins are opposed in 1/3 of the Mn–Mn pairs at 7.10 Å and in 2/3 at 7.23 Å. The real crystal's pattern can be another.", "The easiest direction comes out as [1 0.04 0.01]. Spins along [0.45 1 0.36] cost 0.0148 meV per magnetic atom more, and along [0.49 1 −0.37], the hardest, 0.0314. The barrier between the first two is K = 0.0091 MJ/m³. K is less than semilocal functionals usually miss by in an insulator, so which direction is easier isn't settled. The order has less symmetry than the crystal, and this is for the domain whose spins are reversed by the shortest step along [1 2 −1] and kept by that along [211].", "In meV per magnetic atom, the energy along [0.45 1 0.36] less that along [1 0.04 0.01] is made of +0.0102 from spin–orbit coupling in second variation and +0.0046 from the dipolar fields between the atoms (without a sample's shape). Half the change in each element's spin–orbit energy is Tl +0.0050, Mn +0.0054, Ge +0.0003, Cl −0.0002. That splits what two elements cause together equally between them, and would add up to the first part if second order were exact.", "Orbital moments are means over a site's atoms, projected on orthogonalised (Löwdin) atomic orbitals, in second variation, and positive where parallel to the atom's spin.", "The dipolar part is summed over the spin density of the run without spin–orbit coupling. It leaves out each atom's field on itself, taking an atom to be all the points that lie nearest to it. With touching spheres as the atoms, it would be +0.0043 meV per magnetic atom, in place of +0.0046.", "In its projected form, r²SCAN sees the spin density only along the direction that is being tested, so a tilt of the spins away from that direction has no exchange field.", "The finest k-mesh has 192 points, with a smearing of 0.05 eV. The directions are compared by their free energies at that smearing. The PAW data and the cutoff, of 528 eV, are the defaults of the DFT code."]}, "run_times": {"this_property": ["r²SCAN single point (20 atoms, 24 k-points, spin-polarised): 16 s on 8 vCPUs (Intel Xeon).", "NumPy and SciPy, dipolar sum over the spin density: 12 s on 8 vCPUs (Intel Xeon).", "r²SCAN single point with force-theorem magnetic anisotropy, continued from the converged state, 2 runs (20 atoms, 24 k-points, spin-polarised): 71 s and 3.7 min (192-point k-mesh for the non-self-consistent bands) on 8 vCPUs (Intel Xeon).", "Together these used 43 vCPU-minutes."]}}